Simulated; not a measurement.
{"formula": "CaTa2O6", "space_group": "Pnma", "property": "surface energy and band edges", "of": {"face": "(2 0 1)", "termination": "2 O, with 2 O at 0.13 Å and Ca at 0.28 Å beneath it as cut"}, "method": {"name": "r²SCAN on a slab, with HSE06 for the band edges that are marked so", "program": "dft", "known_error": "In our tests on ten faces, ionisation energies were on average 0.4 eV off in HSE06 and 0.8 in r²SCAN, and up to 1.1 and 1.7 too low (MgO), and seven faces' affinities 0.3 and 0.4 eV off on average, and up to 0.9 and 1.2; the surface energy is untested."}, "notes": ["The band edges are the crystal's own, and leave out the face's states in the gap.", "The cut breaks 8.6 Ca–O (2.41 to 2.53 Å) and 6.9 Ta–O (2.01 to 2.13 Å) bonds per nm², for the two new faces together.", "The slab is bare and stoichiometric. A learned potential (PET-OMat) chose its cut and starting positions, from which r²SCAN relaxed it, with its middle held. A reconstruction may have been missed.", "The values leave out spin–orbit coupling.", "The remaining notes are on the crystal's structure and ground state.", "In a wide-gap oxide of Ti, V, Nb, Ta, Mo or W, the gap in r²SCAN is typically 0 to 15% below the measured edge of absorption, by our tests."], "structure": {"cell": {"a": 11.093, "b": 7.505, "c": 5.363}, "sites": [["Ca", "4c", 0.0419, 0.25, 0.0416], ["Ta", "8d", 0.1411, 0.5056, 0.538], ["O", "4c", 0.1449, 0.25, 0.4479], ["O", "4c", 0.378, 0.25, 0.1631], ["O", "8d", 0.0241, 0.5406, 0.2712], ["O", "8d", 0.2122, 0.061, 0.8704]], "relaxed_in": "r²SCAN", "starting_structure": "a measured one from the Crystallography Open Database", "slab": {"atoms": 180, "thickness_A": 19.3, "surface_cell": {"a": 7.51, "b": 15.43, "gamma": 90.0}}}, "values": {"surface_energy_J_per_m2": 1.0, "ionisation_energy_eV": 6.81, "electron_affinity_eV": 2.72, "ionisation_energy_hse06_eV": 7.55, "electron_affinity_hse06_eV": 2.4, "gap_at_face_eV": 3.44, "filled_surface_states_above_valence_top_eV": 0.65, "tensile_surface_stress_averaged_over_directions_N_per_m": 1.2, "outer_atoms_move_out_from_slab_middle_A": {"O": 0.0}}, "ground_state": {"method": "r²SCAN", "program": "dft", "energy_above_hull_meV_per_atom": 0, "magnetic_order": "none"}, "run_times": {"this_property": ["The learned potential PET-OMat, first guess at the structure, which DFT may not use (36 atoms): 9 s on 4 vCPUs (Intel Xeon).", "The learned potential PET-OMat, screening and relaxations of candidate slabs, 4 runs: from 90 s (at most 128 atoms, 1 face) to 9.1 min (at most 128 atoms, 11 faces) on 16 vCPUs (AMD EPYC), summing to 20 min.", "r²SCAN relaxation in a fixed cell, 6 runs (cell with vacuum): from 42 s (36 atoms, 9 k-points, 7 steps) to 28 min (180 atoms, 6 k-points, 6 steps) on 16 vCPUs (AMD EPYC), summing to 61 min.", "r²SCAN single point, 7 runs (cell with vacuum): from 32 s (72 atoms, 12 k-points) to 7.0 min (180 atoms, 6 k-points) on 16 vCPUs (AMD EPYC), summing to 15 min.", "r²SCAN single point, 5 runs (36 atoms): from 23 s (36 k-points) to 38 s (12 k-points, cell with vacuum) on 4 vCPUs (AMD EPYC), summing to 2.6 min.", "r²SCAN single point with band energies, 3 runs (cell with vacuum): from 92 s (72 atoms, 12 k-points, bands at 22 k-points) to 17 min (180 atoms, 6 k-points, bands at 14 k-points) on 16 vCPUs (AMD EPYC), summing to 28 min.", "r²SCAN single point with band energies, 2 runs (36 atoms, bands at 1 k-point): 24 s (18 k-points) and 24 s (16 k-points) on 4 vCPUs (AMD EPYC).", "HSE06 single point with band energies (36 atoms, 18 k-points, bands at 1 k-point): 2.5 min on 16 vCPUs (Intel Xeon).", "HSE06 single point (108 atoms, 2 k-points, cell with vacuum): 51 min on 32 vCPUs (AMD EPYC).", "HSE06 single point, 2 runs (6 k-points, cell with vacuum): 3.5 min (36 atoms) and 28 min (72 atoms) on 16 vCPUs (AMD EPYC).", "Together these used 69 vCPU-hours.", "These runs were for 3 cuts of its faces together."]}}